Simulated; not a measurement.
{"formula": "Ag6AuSn", "space_group": "Pmm2", "property": "Bader charges", "method": {"name": "r²SCAN, with Bader's analysis of the density", "program": "our DFT code", "known_error": "In our tests on over 100 crystals, our DFT code's and VASP's mean charges of an element differed by 0.01 e in the median, and by about 0.3 e at most, in perchlorates, where our DFT code's match a calculation with all the electrons."}, "notes": ["A Bader charge is not an oxidation state: in a salt it's usually smaller, and in an alloy it also counts how the atoms share the space.", "Our own script averages the atoms' charges, and gives any maximum of the density on a bond between two like atoms of a non-metal or metalloid to those atoms.", "Electrons between the atoms, as in an electride, count as an atom's unless the density has a maximum there.", "The values leave out spin–orbit coupling."], "values": {"mean_charges_e": {"Ag": 0.01, "Au": -0.38, "Sn": 0.3}, "mean_basin_volumes_Å3": {"Ag": 17.3, "Au": 20.5, "Sn": 19.9}}, "structure": {"cell": {"a": 4.822, "b": 5.873, "c": 5.091}, "sites": [["Ag", "1a", 0, 0, 0], ["Ag", "1d", 0.5, 0.5, 0.3345], ["Ag", "2g", 0, 0.2542, 0.5038], ["Ag", "2h", 0.5, 0.254, 0.8364], ["Au", "1b", 0, 0.5, -0.0012], ["Sn", "1c", 0.5, 0, 0.3397]], "relaxed_in": "r²SCAN", "starting_structure": "a calculated one from the Open Quantum Materials Database"}, "ground_state": {"method": "r²SCAN", "program": "our DFT code", "energy_above_hull_meV_per_atom": 20, "magnetic_order": "none"}, "run_times": {"this_property": ["Our DFT code, r²SCAN single point with Bader charges (8 atoms, 588 k-points): 55 s on 4 vCPUs (AMD EPYC)."]}}